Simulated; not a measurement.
{"material": "amorphous SiO₂/largely crystalline HfO₂ with an oxide layer of 50% Dy and 50% Sr", "family": "dipole layers between amorphous silica and largely crystalline hafnia", "design": {"dopant": "Dy", "codopant": "Sr", "share": 50}, "added_cations_1e14_per_cm2": {"Dy": 3.63, "Sr": 3.63}, "method": "Learned potentials made this structure. NEP89 quenched the two films, and PET-MAD relaxed them, and then, with every mass set to 25 u, melted the middle of the stack at 5000 K, held it at 3200 K for 4.5 ps, cooled it to 1400 K in 9 ps and then to 100 K, and relaxed it. r²SCAN in our DFT code at 500 eV (PAW, Γ point, dipole correction) then relaxed it for up to 12 steps, towards 0.12 eV/Å. Atoms tagged 0 stayed where the potentials put them, and those tagged 2 moved as one body. The undoped stacks' and crystalline oxides' values were calculated beforehand in our DFT code, with the same PAW files. A threshold shift is the vacuum step of a blank, which is the same stack with a layer of HfO₂, less this stack's. The learned potential is poor for open 4f shells, so it melted Y in place of Dy, and only the DFT relaxation tells the two apart. There Dy is trivalent, with its 4f electrons held in the core, so their levels are left out of the gap.", "check_against_measurements": "This method missed its check: for six elements, differences between mean shifts were 0.32 V off, where 0.25 was allowed and predicting no change gives 0.44. That supports a large change's direction, and not its size. The other quantities are unchecked. Measured with Dy alone, in other stacks: about −0.25 V from a 1 nm cap, of which an unknown share reached the interface (Van Elshocht et al., Journal of Vacuum Science and Technology B 27, 209, 2009). Measured with Sr alone, in other stacks: the most negative of five caps of unknown dose (Kirsch et al., Applied Physics Letters, 2008), whose shifts were 0.25 to 0.6 V in size (Sivasubramani et al., VLSI Symposium 2007).", "limits": "There is no silicon channel, gate metal or fixed charge, and the layer was put at the interface by hand. The potentials have no explicit long-range electrostatics. PET-MAD's energies favour large dipoles more than r²SCAN's do, so it probably exaggerates differences between layers. The slab's free faces can set its gap. The melt's height is fixed by an assumed volume for each oxide, which the added thickness mostly repeats.", "note": "This is one small glass. Its step scatters from glass to glass by 0.6 to 1.2 V, depending on the layer, so only the mean of many is a prediction. A state's shares are as our DFT code divides it among the atoms, and another division would give other shares.", "caution": "Some of these results are doubtful; see the notes after them.", "zero_of_the_shifts": "The blank only adds HfO₂ to HfO₂, which should shift nothing, yet its vacuum step lies 0.26 ± 0.05 V from that of the stack with no layer, for an unknown cause. So the zero of these shifts is unsure by about that much, and those from the blank were mostly more negative than the measured ones.", "threshold_shift_of_all_cells_V": {"mean": -0.905, "standard_error": 0.085, "cells": 127, "mean_from_the_stack_with_no_layer": -0.65}, "r2SCAN": {"vacuum_step_hafnia_less_silica_eV": -1.827, "slab_gap_eV": 3.705, "highest_filled_state_shares": {"O": 0.93, "Si": 0.01, "Hf": 0.02, "Sr": 0.01, "Dy": 0.04}, "lowest_empty_state_shares": {"O": 0.4, "Si": 0.0, "Hf": 0.6, "Sr": 0.0, "Dy": 0.0}, "threshold_shift_V": 0.598, "largest_force_left_eV_per_angstrom": 0.044, "dopants": {"Dy": {"effective_coordination_number": 4.97, "oxygen_bond_angstrom": 2.248, "share_of_its_oxygens_on_Si": 0.56, "share_of_its_oxygens_on_Hf": 0.44}, "Sr": {"effective_coordination_number": 4.7, "oxygen_bond_angstrom": 2.496, "share_of_its_oxygens_on_Si": 0.41, "share_of_its_oxygens_on_Hf": 0.59}}, "Si_O_Si_bridges": 41, "oxygens_on_one_Si": 14, "O_O_bonds": 0}, "structure_from_the_learned_potentials": {"cell_angstrom": [10.5, 10.5, 29.0], "elements": "O Si O O Si Si O O O O O Si O Si O Si O O Si O O O O Si Si O Si O Si O Si O O O Si Si O O Si O O O Si O Si O Si Si Si O O O Si Si O O O Si O O O O O O O Si O O O O O O O O O Hf Hf O O O O O O O O Hf O O O O O O O Hf O O O O O O Hf Hf O O O O Hf O Hf Hf O O O Hf Hf O O O O Hf O O O Hf O Hf O O O Hf Hf Hf O Hf O Hf O Hf Hf Hf Hf O O Hf Sr O O Sr O O O Dy Dy O O O O O Dy Dy Sr Sr", "tags": "100000110010011000101101101111001010101110010001001100001110001000001010212211122222122112221212211112211111122111121221112122222222221111221111111111111111111111", "positions_angstrom": [[8.925, 9.463, 9.725], [5.124, 1.172, 6.297], [5.323, 3.706, 8.635], [8.865, 1.651, 6.0], [7.66, 2.62, 6.519], [10.136, 1.412, 6.97], [1.638, 8.173, 16.177], [3.659, 0.276, 10.601], [8.237, 4.099, 6.267], [4.528, 6.225, 8.641], [9.68, 10.295, 12.073], [8.641, 9.618, 8.127], [7.549, 8.554, 5.276], [0.861, 4.603, 13.802], [8.739, 1.745, 19.027], [0.167, 6.698, 8.661], [8.772, 8.165, 7.425], [3.753, 8.69, 9.102], [2.771, 9.996, 9.503], [9.89, 0.076, 7.849], [8.997, 3.756, 10.211], [2.961, 2.481, 11.943], [0.75, 8.021, 7.865], [9.706, 7.005, 11.692], [10.148, 10.262, 10.548], [2.434, 0.303, 8.161], [6.75, 7.069, 11.229], [8.219, 7.719, 11.655], [2.257, 3.725, 11.123], [3.3, 4.427, 10.09], [5.025, 7.752, 8.686], [9.002, 6.321, 5.457], [6.262, 1.738, 10.285], [10.246, 2.674, 7.999], [0.54, 9.362, 16.323], [6.013, 2.256, 8.832], [9.792, 1.317, 10.189], [3.163, 4.462, 7.238], [10.141, 2.778, 9.623], [7.805, 3.354, 12.593], [5.286, 1.222, 12.691], [3.552, 1.296, 5.917], [1.809, 5.321, 6.936], [1.505, 4.689, 12.233], [9.44, 5.14, 6.485], [1.423, 5.681, 8.489], [2.34, 0.419, 6.551], [8.28, 4.468, 11.496], [8.935, 7.883, 5.816], [7.305, 10.165, 7.403], [1.252, 9.768, 10.242], [0.391, 10.283, 15.007], [4.047, 4.688, 8.63], [1.264, 8.144, 6.316], [5.156, 1.198, 7.935], [0.493, 4.634, 6.215], [6.192, 7.786, 9.839], [3.821, 1.04, 12.066], [7.091, 5.465, 10.976], [9.471, 5.82, 7.963], [0.996, 1.225, 6.145], [10.416, 8.448, 5.412], [9.405, 5.462, 12.164], [2.024, 6.709, 6.069], [6.22, 2.295, 5.807], [6.49, 9.203, 6.354], [7.465, 2.416, 8.123], [5.609, 8.139, 7.21], [10.348, 6.987, 10.188], [2.268, 9.375, 6.029], [1.098, 3.141, 10.17], [5.518, 10.246, 5.62], [4.601, 4.946, 23.675], [0.82, 3.459, 18.145], [7.085, 10.195, 21.907], [8.56, 3.196, 23.294], [9.52, 6.583, 19.483], [5.594, 10.331, 17.758], [0.194, 6.422, 17.886], [1.835, 3.192, 21.908], [4.603, 8.444, 23.671], [7.082, 3.196, 21.911], [9.808, 3.204, 21.707], [4.603, 1.445, 23.672], [8.241, 7.062, 14.611], [5.97, 4.946, 22.201], [4.561, 10.197, 21.714], [5.875, 4.94, 20.102], [2.654, 1.428, 16.359], [1.836, 6.692, 21.91], [2.161, 1.44, 23.722], [9.855, 1.448, 23.66], [7.351, 1.783, 16.264], [0.722, 4.943, 22.193], [6.226, 8.498, 15.939], [7.415, 8.447, 23.722], [2.16, 4.94, 23.723], [5.886, 1.52, 20.066], [0.555, 1.388, 20.009], [2.862, 7.32, 19.203], [1.74, 1.701, 17.967], [0.725, 8.441, 22.191], [4.557, 6.698, 21.716], [8.039, 9.851, 18.597], [5.694, 8.297, 19.875], [3.285, 1.827, 19.142], [6.941, 1.296, 18.152], [6.434, 4.855, 15.656], [2.383, 6.332, 15.482], [0.726, 1.442, 22.19], [7.416, 1.444, 23.721], [3.74, 7.102, 14.378], [5.632, 6.556, 17.852], [9.788, 10.289, 19.465], [4.716, 3.169, 19.638], [2.161, 8.444, 23.722], [0.63, 10.316, 17.768], [7.084, 6.695, 21.912], [1.838, 10.193, 21.905], [9.456, 6.583, 16.066], [6.031, 3.242, 18.084], [3.373, 4.734, 19.701], [9.854, 4.948, 23.667], [9.875, 3.294, 19.572], [9.856, 8.444, 23.662], [8.561, 6.694, 23.295], [4.556, 3.201, 21.716], [9.808, 6.696, 21.706], [7.414, 4.945, 23.725], [3.306, 3.191, 23.3], [8.562, 10.194, 23.292], [5.973, 1.445, 22.2], [9.811, 10.196, 21.706], [3.308, 10.192, 23.298], [10.402, 8.435, 19.947], [6.976, 5.006, 17.627], [8.51, 4.729, 19.249], [4.641, 6.53, 19.624], [3.307, 6.691, 23.3], [5.974, 8.446, 22.2], [6.611, 8.501, 17.856], [8.133, 6.994, 17.99], [0.451, 5.107, 20.127], [1.924, 5.609, 18.649], [3.856, 9.954, 19.457], [2.234, 4.412, 14.639], [7.568, 0.107, 13.809], [2.611, 8.333, 12.559], [3.024, 0.1, 13.121], [10.274, 3.446, 14.074], [8.766, 4.741, 16.548], [9.134, 9.186, 13.932], [7.437, 1.188, 11.966], [5.743, 7.282, 12.443], [0.177, 7.815, 12.655], [0.403, 6.001, 14.672], [9.578, 8.627, 16.312], [3.025, 5.467, 17.065], [5.977, 6.795, 14.601], [8.101, 3.376, 14.944], [5.536, 0.263, 15.081], [1.622, 1.699, 14.281]]}, "structure_after_r2SCAN": {"cell_angstrom": [10.5, 10.5, 29.0], "elements": "O Si O O Si Si O O O O O Si O Si O Si O O Si O O O O Si Si O Si O Si O Si O O O Si Si O O Si O O O Si O Si O Si Si Si O O O Si Si O O O Si O O O O O O O Si O O O O O O O O O Hf Hf O O O O O O O O Hf O O O O O O O Hf O O O O O O Hf Hf O O O O Hf O Hf Hf O O O Hf Hf O O O O Hf O O O Hf O Hf O O O Hf Hf Hf O Hf O Hf O Hf Hf Hf Hf O O Hf Sr O O Sr O O O Dy Dy O O O O O Dy Dy Sr Sr", "tags": "100000110010011000101101101111001010101110010001001100001110001000001010212211122222122112221212211112211111122111121221112122222222221111221111111111111111111111", "positions_angstrom": [[8.914, 9.468, 9.729], [5.124, 1.172, 6.297], [5.323, 3.706, 8.635], [8.865, 1.651, 6.0], [7.66, 2.62, 6.519], [10.136, 1.412, 6.97], [1.835, 7.99, 15.898], [3.695, 0.295, 10.543], [8.237, 4.099, 6.267], [4.528, 6.225, 8.641], [9.773, 10.231, 12.075], [8.641, 9.618, 8.127], [7.549, 8.554, 5.276], [0.858, 4.404, 13.666], [8.9, 1.457, 18.812], [0.167, 6.698, 8.661], [8.772, 8.165, 7.425], [3.753, 8.69, 9.102], [2.785, 9.991, 9.492], [9.89, 0.076, 7.849], [9.068, 3.76, 10.148], [3.038, 2.434, 11.921], [0.75, 8.021, 7.865], [9.706, 6.948, 11.675], [10.171, 10.236, 10.539], [2.434, 0.303, 8.161], [6.778, 7.03, 11.173], [8.238, 7.687, 11.616], [2.304, 3.636, 11.074], [3.307, 4.415, 10.077], [5.025, 7.752, 8.686], [9.002, 6.321, 5.457], [6.25, 1.713, 10.269], [10.246, 2.674, 7.999], [0.686, 9.112, 16.099], [6.013, 2.256, 8.832], [9.759, 1.297, 10.214], [3.163, 4.462, 7.238], [10.181, 2.732, 9.615], [7.801, 3.289, 12.46], [5.386, 1.185, 12.624], [3.552, 1.296, 5.917], [1.809, 5.321, 6.936], [1.5, 4.599, 12.132], [9.44, 5.14, 6.485], [1.423, 5.681, 8.489], [2.34, 0.419, 6.551], [8.293, 4.429, 11.41], [8.935, 7.883, 5.816], [7.305, 10.165, 7.403], [1.272, 9.762, 10.234], [0.465, 10.078, 14.83], [4.047, 4.688, 8.63], [1.264, 8.144, 6.316], [5.156, 1.198, 7.935], [0.493, 4.634, 6.215], [6.208, 7.79, 9.819], [3.923, 1.004, 12.012], [7.127, 5.438, 10.872], [9.471, 5.82, 7.963], [0.996, 1.225, 6.145], [10.416, 8.448, 5.412], [9.406, 5.404, 12.116], [2.024, 6.709, 6.069], [6.22, 2.295, 5.807], [6.49, 9.203, 6.354], [7.465, 2.416, 8.123], [5.609, 8.139, 7.21], [10.367, 6.993, 10.186], [2.268, 9.375, 6.029], [1.174, 2.984, 10.131], [5.518, 10.246, 5.62], [4.756, 4.662, 23.414], [0.979, 3.182, 17.886], [7.241, 9.91, 21.647], [8.716, 2.911, 23.034], [9.692, 6.309, 19.225], [5.711, 10.064, 17.586], [0.366, 6.15, 17.624], [1.991, 2.908, 21.648], [4.758, 8.159, 23.411], [7.238, 2.912, 21.651], [9.963, 2.919, 21.446], [4.759, 1.16, 23.411], [8.268, 6.839, 14.471], [6.126, 4.662, 21.941], [4.716, 9.913, 21.454], [6.039, 4.669, 19.818], [2.826, 1.154, 16.13], [1.991, 6.407, 21.65], [2.316, 1.156, 23.461], [10.011, 1.163, 23.4], [7.47, 1.515, 16.102], [0.877, 4.658, 21.933], [6.326, 8.309, 15.728], [7.57, 8.162, 23.462], [2.315, 4.655, 23.463], [6.039, 1.257, 19.838], [0.718, 1.111, 19.76], [3.01, 7.044, 18.958], [1.893, 1.42, 17.724], [0.88, 8.157, 21.931], [4.712, 6.413, 21.456], [8.197, 9.578, 18.351], [5.837, 8.02, 19.64], [3.431, 1.528, 18.903], [7.088, 1.01, 17.957], [6.535, 4.59, 15.493], [2.453, 6.056, 15.3], [0.881, 1.157, 21.93], [7.571, 1.16, 23.461], [3.789, 6.792, 14.182], [5.772, 6.316, 17.594], [9.946, 10.015, 19.22], [4.846, 2.875, 19.386], [2.316, 8.159, 23.462], [0.803, 10.036, 17.546], [7.24, 6.41, 21.652], [1.993, 9.908, 21.645], [9.501, 6.325, 15.87], [6.158, 2.955, 17.857], [3.528, 4.454, 19.469], [10.009, 4.663, 23.407], [10.032, 3.014, 19.316], [10.011, 8.159, 23.402], [8.717, 6.409, 23.035], [4.711, 2.916, 21.456], [9.964, 6.412, 21.446], [7.569, 4.66, 23.464], [3.461, 2.907, 23.04], [8.717, 9.909, 23.032], [6.128, 1.16, 21.94], [9.967, 9.911, 21.446], [3.463, 9.907, 23.037], [10.568, 8.156, 19.696], [7.1, 4.732, 17.454], [8.678, 4.452, 19.023], [4.792, 6.252, 19.37], [3.463, 6.407, 23.04], [6.129, 8.161, 21.939], [6.743, 8.259, 17.635], [8.274, 6.724, 17.778], [0.612, 4.823, 19.872], [2.086, 5.321, 18.412], [3.948, 9.636, 19.224], [2.216, 4.123, 14.512], [7.608, 0.065, 13.708], [2.523, 8.293, 12.63], [3.164, 0.024, 13.064], [10.266, 3.248, 13.885], [8.867, 4.458, 16.354], [9.101, 9.064, 13.871], [7.523, 1.115, 11.853], [5.797, 7.203, 12.404], [0.155, 7.733, 12.67], [0.461, 5.803, 14.507], [9.738, 8.359, 16.126], [3.202, 5.204, 16.84], [6.016, 6.553, 14.494], [8.116, 3.12, 14.765], [5.508, 0.084, 14.922], [1.64, 1.533, 14.128]]}, "notes_on_the_results": {"known_limit": "Where our DFT code holds a lanthanide's 4f shell in the core, it uses pslibrary's PAW files with an added f projector. That projector was set by agreement with VASP, so a repeat in VASP isn't wholly independent. "}, "run_times": ["melt and quench of 2 cells with the learned potential PET-MAD, 64 runs (162 atoms): 2,756 to 5,917 s each on 4 vCPUs (AMD EPYC, Intel Xeon).", "r²SCAN relaxation in our DFT code, 128 runs (162 atoms): 117 to 657 s each on 16 vCPUs (AMD EPYC, Intel Xeon).", "HSE06 single point in our DFT code, 3 runs (162 atoms): 577 to 1,061 s each on 16 vCPUs (AMD EPYC, Intel Xeon)."]}